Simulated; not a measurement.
{"formula": "Ba2B2O5", "space_group": "P-1", "property": "orbital make-up of the electronic states", "method": {"name": "r²SCAN, with Löwdin's projections of the states", "program": "our DFT code", "known_error": "In our tests on 61 crystals, our DFT code and VASP agreed within 0.05 eV on a centre and 1 point on a share nine times in ten, but another choice of orbitals often changes a share by 10 to 60% of itself, and typically moves a centre by 0.1 eV, or by 0.3 for an early metal's d and 0.7 for a metal's p."}, "notes": ["Our DFT code projects the states on free atoms' orbitals, made orthogonal by Löwdin's method, and our own script averages over energy, so counts and shares are approximate.", "A shell's centre is the mean energy of the middle 80% of its filled states, over all its element's atoms, and its marks are the means around their 10% and 90% points. Its count includes its share of the bonds, so a formally empty shell has one too.", "What a shell has below the lowest energy that is counted, as in the 2s bands of N, O and F, is left out, so its count can be short.", "Energies are from the valence-band top, and states are counted down to −12 eV, or −17 for Ba 5p. A shell may have gaps between its marks, so its centre is a mean and needn't be a level. Weight in a distant band can pull a mark far out, and the centre too.", "The shares of the highest filled and the lowest empty state are means over any states that are degenerate with them. Those within 0.3 eV can differ, since a flatter band nearby can outweigh that state.", "The empty d shell of Ba is projected on for the shares, and not for the counts.", "The d shell of Ba is wide enough to take in part of the neighbours' states, so its weight in the filled states can be too high.", "These states are calculated without spin–orbit coupling, which would split Ba 5p.", "The remaining notes are on the crystal's structure and ground state.", "The gap in r²SCAN is typically 20 to 30% too narrow, by our tests."], "caution": "Some of these results are doubtful; see the notes after them.", "values": {"filled_shells": {"Ba 5p": {"electrons_per_atom": 5.9, "centre_eV": -10.46, "lower_mark_eV": -10.8, "upper_mark_eV": -9.2}, "B 2p": {"electrons_per_atom": 1.1, "centre_eV": -4.08, "lower_mark_eV": -7.6, "upper_mark_eV": -2.4}, "O 2p": {"electrons_per_atom": 5.1, "centre_eV": -2.28, "lower_mark_eV": -5.7, "upper_mark_eV": -0.4}}, "shares_within_0.3_eV_of_the_valence_band_top_percent": {"O 2p": 93, "Ba 5d": 3, "the rest": 3}, "shares_within_0.3_eV_of_the_conduction_band_bottom_percent": {"Ba 5d": 23, "O 2p": 3, "B 2p": 1, "the rest": 74}, "shares_of_the_highest_filled_state_percent": {"O 2p": 94, "Ba 5d": 2, "the rest": 4}, "shares_of_the_lowest_empty_state_percent": {"Ba 5d": 16, "O 2p": 1, "B 2p": 1, "the rest": 82}}, "structure": {"cell": {"a": 4.341, "b": 6.446, "c": 10.413, "alpha": 77.23, "beta": 88.77, "gamma": 86.83}, "sites": [["Ba", "2i", 0.2163, 0.1831, 0.0754], ["Ba", "2i", 0.2611, 0.7221, 0.5905], ["B", "2i", 0.3088, 0.6259, 0.2064], ["B", "2i", 0.3343, 0.1422, 0.6822], ["O", "2i", 0.1973, 0.4285, 0.2444], ["O", "2i", 0.2271, 0.1572, 0.5583], ["O", "2i", 0.285, 0.9764, 0.7841], ["O", "2i", 0.2873, 0.7509, 0.0836], ["O", "2i", 0.4715, 0.6894, 0.3088]], "relaxed_in": "r²SCAN", "starting_structure": "a calculated one from the Materials Project"}, "ground_state": {"method": "r²SCAN", "program": "our DFT code", "energy_above_hull_meV_per_atom": 9, "magnetic_order": "none"}, "notes_on_the_results": {"notes": ["The highest energy at which Ba 5p holds most of the states is −10.17 eV, and the next band begins 2.45 eV above that.", "The rest of the states lies in shells that aren't named, such as most elements' outer s, or in no orbital, as between the atoms. At the conduction-band bottom it is so large that the named shells are a poor description. Most metals' empty p shells aren't projected on, so their neighbours' counts and shares take in part of that weight."]}, "run_times": {"this_property": ["Our DFT code, r²SCAN single point with density of states, 2 runs (18 atoms, 72 k-points, 702-point k-mesh for the density of states): 48 to 50 s each on 16 vCPUs (AMD EPYC).", "Of these, the runs added for the analysis of the shells (methods run: r²SCAN) used 13 vCPU-minutes.", "Of these, the runs added for the analysis of the band edges (methods run: r²SCAN) used 13 vCPU-minutes.", "A calculation may also rest on runs that weren't added for it."]}}